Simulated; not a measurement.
{"formula": "CrTa2O6", "space_group": "P2_1/c", "property": "magnetic ground state among collinear orders", "method": {"name": "r²SCAN+U (U = 1 eV on Cr)", "program": "dft", "known_error": "On oxides and halides with a U in our tests, it told rightly whether a magnet has a net moment or is an antiferromagnet in 158 of 184, missed measured ordered moments by 0.3 μB on average, and gave an order to 10 of 11 that really have none. Its competing phases and elements may have used any of our builds. Put on one zero, their energies agreed within 0.13 meV per atom in nine of ten, but about one magnetic run in fifty ended in another state."}, "notes": ["The moments are spins alone, and a site's is that within a sphere whose radius is about 0.4 of its atom's shortest bond.", "The values with spin–orbit coupling rest on a further run, with no atom moved and the spins started along c. All the others leave it out.", "In our tests on oxides, the gap in r²SCAN with a U missed measured ones by 0.5 eV on average, and was about as often too wide as too narrow.", "With a U, an order of the d orbitals can distort a crystal far more than it really does."], "caution": "Some of these results are doubtful; see the notes after them.", "structure": {"cell": {"a": 4.748, "b": 4.756, "c": 10.318, "beta": 116.14}, "sites": [["Cr", "2a", 0, 0, 0], ["Ta", "4e", 0.3322, 0.0163, 0.3326], ["O", "4e", 0.0266, 0.1867, 0.8264], ["O", "4e", 0.3103, 0.6893, 0.9989], ["O", "4e", 0.3912, 0.226, 0.1839]], "relaxed_in": "r²SCAN+U (U = 1 eV on Cr)", "starting_structure": "a calculated one from the Materials Project"}, "values": {"magnetic_order": "antiferromagnetic", "kind_of_order_is_decided_in_this_method": true, "net_moment_μB_per_formula_unit": 0.0, "site_moments_μB": {"Cr": [3.06, -3.06], "Ta": [0.03, -0.03]}, "with_spin_orbit": {"sizes_of_spin_moments_μB": {"Cr": 3.06}}, "without_it_on_the_same_k_points": {"sizes_of_spin_moments_μB": {"Cr": 3.07}}, "list_of_orders_from_another_structure_or_filling": [{"order": "spins opposed in half of the Cr–Cr pairs at 4.74 Å and all at 5.69 Å", "energy_meV_per_magnetic_atom": -3.4}, {"order": "spins opposed in half of the Cr–Cr pairs at 4.74 Å and half at 5.69 Å", "energy_meV_per_magnetic_atom": -3.2}, {"order": "spins opposed in half of the Cr–Cr pairs at 4.74 Å and none at 5.69 Å", "energy_meV_per_magnetic_atom": -3.0}, {"order": "the ground state's order (spins opposed in none of the Cr–Cr pairs at 4.74 Å and all at 5.69 Å)", "energy_meV_per_magnetic_atom": -1.4}, {"order": "parallel spins", "energy_meV_per_magnetic_atom": 0}, {"order": "spins opposed in all of the Cr–Cr pairs at 4.74 Å and none at 5.69 Å", "energy_meV_per_magnetic_atom": 0.9}]}, "measured": ["The measured magnetic order is antiferromagnetic, at 6 K, by neutron diffraction, on a powder (Saes et al., Journal of Solid State Chemistry, 1998).", "A real order can be non-collinear, or repeat over a longer distance than any of the few arrangements that are calculated."], "ground_state": {"method": "r²SCAN+U", "program": "dft", "energy_above_hull_meV_per_atom": 22}, "notes_on_the_results": {"notes": ["By their coarse meshes of k-points, the list's energies can be several meV off.", "The runs in the list of orders had another structure, spin state or filling of the orbitals than the ground state, so their energies don't measure the coupling of its spins.", "The crystal's relaxation began in space group C2/m with 18 atoms in the primitive cell, and didn't keep that symmetry.", "The lowest calculated mixture of competing phases rests on the fitted energy of Cr, with which that metal's compounds are usually off by 0.1 eV for each of its atoms, and seldom by over 0.3. Alloys and other metal-rich compounds of Cr are left out in r²SCAN+U, and one of them might lower the mixture.", "Spins are parallel out to 4.75 Å, and opposed in all of the Cr–Cr pairs at 5.68 Å and in all at 5.76 Å. The spins form alternating (001) layers, 4.6 Å apart.", "This is the lowest state found from nine collinear starts. The list's distances and energies, per Cr, are from rougher runs with fewer k-points, on the structure to which parallel spins first relaxed. With the two compared states relaxed and with the full k-points, this state lies 3.1 meV per Cr below parallel spins. The order that is lowest in the list ends 6.5 meV per Cr above this one. The list leaves out further states, from −0.9 up.", "Parallel spins gain 39 meV per Cr by a distortion that changes the crystal's symmetry, to which an opposed order led, and the comparison allows for that.", "The electrons with a U may settle in several states, and this is the lowest that a search found in this cell. The orbitals with a U have less symmetry than the starting structure, and the atoms were free to follow."]}}